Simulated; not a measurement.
{"formula": "LaGaO3", "space_group": "R-3c", "property": "point defect", "of": {"defect": "Cl on O's site"}, "method": {"name": "r²SCAN supercell at one k-point, searched from several starting structures in PBEsol, corrected for its size, and set against HSE06's band edges", "program": "VASP 6.6.1, with our DFT code for the band edges and the permittivity, and pydefect 0.10.1 for the correction", "known_error": "Twenty donors' levels were 0.15 eV from measured ones on average, but the seven deeper than 0.1 eV were 0.4 off and the worst 1.4; formation energies were 0.5 eV off for Schottky and Frenkel pairs, nearly all in halides, and a like calculation of neutral oxygen vacancies was 0.8 eV off."}, "notes": ["Charges from +1 to −1 were calculated, in a supercell of 60 atoms whose images lie 9.5 Å apart. There, at one mean-value k-point, away from Γ, VASP relaxed nine defect structures with PBEsol, and then, with r²SCAN, the best at each charge that the defect held. A relaxation stops, often at its first step in the second functional, once it is predicted to gain under 4 meV more in the first or 8 meV in the second, and that gain is counted. One that runs out of steps may have up to 50 meV left. The size correction (after Kumagai and Oba) uses a static permittivity of 25 to 42 by axis.", "Cl₂ and O₂ are taken as no richer than at 1000 K and 1 bar, and all else is at 0 K.", "The remaining notes are on the crystal's structure and ground state.", "The gap in r²SCAN is typically 20 to 30% too narrow, by our tests."], "caution": "Some of these results are doubtful; see the notes after them.", "structure": {"cell": {"a": 5.531, "c": 13.351}, "sites": [["La", "6a", 0, 0, 0.25], ["Ga", "6b", 0, 0, 0], ["O", "18e", 0.4389, 0, 0.25]], "relaxed_in": "r²SCAN", "starting_structure": "a calculated one from the Materials Project"}, "values": {"host_band_gap_eV": 5.47, "stable_charges": [1, 0], "transition_levels": [{"charges": "+1/0", "above_valence_band_eV": 5.46, "below_conduction_band_eV": 0.01, "kind": "shallow donor"}], "formation_energy_with_fermi_level_at_valence_band_top_eV": {"+1": 0.03, "0": 5.49, "-1": 11.26}, "formation_energy_with_fermi_level_in_mid_gap_eV": 2.76, "growth_for_these_energies": {"favours_the_defect": "most", "chemical_potentials_from_elements_at_0_K_eV": {"Cl": -2.64, "O": -3.39}, "in_equilibrium_with": ["solid GaO from our own calculations", "solid LaOCl from the Materials Project"]}}, "ground_state": {"method": "r²SCAN", "program": "our DFT code", "energy_above_hull_meV_per_atom": 0, "magnetic_order": "none"}, "notes_on_the_results": {"notes": ["Aligned by the mean electrostatic potential, HSE06's valence-band top lies 0.75 eV below r²SCAN's, and its conduction-band bottom 0.28 eV above r²SCAN's, whose gap is 4.44 eV with the supercell's settings. Unless it is said below, a deep level stays put while those edges move, so its depth changes by that edge's shift.", "The level (+1/0) is shallow: no deeper state of its electron was found by a search that began in PBEsol, and a hydrogen-like model with a calculated band mass of 0.49 free-electron masses binds it by under 0.01 eV. No negative state was found to be stable in the gap (though the crossing (+1/−1) lies only 0.15 eV inside the conduction band).", "At a charge of +1, it has 2 Ga at 2.27 Å and 4 La at 2.71 to 3.15 Å, where O had 2 Ga at 1.98 Å and 4 La at 2.43 to 3.10 Å.", "At a charge of −1 it or the atoms near it can rearrange, but the best such structure that was found misses being stable by 0.30 eV where it comes nearest: it has 2 Ga at 2.19 to 2.41 Å and 4 La at 2.74 to 2.99 Å, where O had 2 Ga at 1.98 Å and 4 La at 2.43 to 3.10 Å, and one O atom has moved 1.0 Å away from the defect's site.", "At a charge of 0 at least one starting structure didn't settle, or rearranged the whole cell, and is left out. Much of the conduction-band bottom lies on La, whose 4f levels r²SCAN misplaces, so the defect's levels are less sure than usual. At a charge of −1 the extra electrons spread widely from each of the search's usual starting structures that settled in PBEsol, whose conduction band lies too low. So three distorted starting structures were relaxed again at a k-point where that band lies 0.41 eV higher. The lowest structure that kept those electrons localised was relaxed in r²SCAN at the usual k-point, and kept them there too.", "Only the nearest neighbours are listed, so longer bonds may be left out. HSE06 often makes so wide a gap too narrow, by a few tenths of an eV or, in the widest, by over 2 eV, so levels may lie further from one edge or both than is given, and one just inside the true gap may be missed. The edges' error also passes into the formation energies of charged states, and of those with a shallow or localised carrier.", "Another form of this crystal is 1 meV per atom lower, so this one may be unstable to a distortion that this supercell can't hold."]}, "run_times": {"this_property": ["Our DFT code, r²SCAN single point (10 atoms, 80 k-points): 5 s on 4 vCPUs (AMD EPYC).", "Our DFT code, HSE06 single point with band energies (10 atoms, 50 k-points, bands at 1 k-point): 29 s on 16 vCPUs (AMD EPYC).", "Our DFT code, r²SCAN single point with band energies (10 atoms, 243 k-points, bands at 4 k-points): 6 s on 4 vCPUs (AMD EPYC).", "Our DFT code, r²SCAN DFPT Γ-point phonons, permittivity and Born charges with their ground state (10 atoms, 80 k-points, further k-points of its own for the field's response): 20 s on 16 vCPUs (AMD EPYC).", "pydefect, finite-size charge corrections, 10 runs: 2 to 4 s each on 4 vCPUs (AMD EPYC), summing to 24 s.", "Its runs, timed or not, include those on the perfect crystal, and any on an element, but not those behind its hull of competing phases."]}}